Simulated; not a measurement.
{"formula": "Ga2O3", "space_group": "Pbcn", "property": "Seebeck coefficient against doping and temperature", "of": {"carriers": "holes"}, "method": {"name": "Boltzmann equation at a constant relaxation time, on HSE06's bands with spin–orbit coupling", "program": "The DFT code and BoltzTraP2 26.3.1", "known_error": "In our only tests with gaps over 1 eV in r²SCAN, on three oxides and TiCoSb, whose gaps reach 2.2 eV, it fell short of all 14 measured coefficients, typically by a third. Our tests had bands that were fitted to HSE06's levels at fewer k-points."}, "notes": ["Each mass is that of one parabolic band with as many holes and the same conductivity or Seebeck coefficient.", "The values without an axis are for grains of all orientations side by side.", "While one sign of carrier conducts, the coefficient depends on how the relaxation time changes with energy, and not on its length. The second set of values has scattering in proportion to the density of states, which in doped crystals missed measurements by more, nearly always falling short, and sometimes had the wrong sign.", "Doping only moves the Fermi level in the static crystal's bands, which is crude at 10²¹ per cm³. Phonon drag and polarons are left out, and whether the crystal can be so doped or so heated isn't calculated.", "The remaining notes are on the crystal's structure and ground state.", "The gap in r²SCAN is typically 20 to 30% too narrow, by our tests."], "caution": "Some of these results are doubtful; see the notes after them.", "values": {"net_doping_per_cm3": [1e+18, 1e+19, 1e+20, 1e+21], "seebeck_coefficient_microvolt_per_K": {"300 K": [800, 602, 405, 216], "600 K": [881, 683, 484, 288], "900 K": [919, 721, 523, 325]}, "seebeck_coefficient_with_scattering_by_density_of_states_microvolt_per_K": {"300 K": [717, 518, 322, 144], "600 K": [831, 633, 435, 243], "900 K": [895, 697, 499, 304]}, "seebeck_coefficient_by_axis_microvolt_per_K": {"a": {"300 K": [795, 596, 400, 214], "600 K": [888, 689, 491, 296], "900 K": [927, 729, 531, 333]}, "b": {"300 K": [803, 604, 406, 213], "600 K": [869, 671, 473, 275], "900 K": [905, 707, 508, 310]}, "c": {"300 K": [801, 603, 406, 218], "600 K": [885, 686, 488, 292], "900 K": [924, 725, 527, 329]}}, "conductivity_over_relaxation_time_1e18_per_ohm_m_s": {"300 K": [0.0096, 0.096, 0.95, 8.8], "600 K": [0.0064, 0.064, 0.63, 6.1], "900 K": [0.005, 0.05, 0.49, 4.8]}, "conductivity_over_relaxation_time_by_axis_1e18_per_ohm_m_s": {"a": {"300 K": [0.0072, 0.072, 0.71, 6.4], "600 K": [0.0048, 0.048, 0.48, 4.7], "900 K": [0.0039, 0.039, 0.39, 3.8]}, "b": {"300 K": [0.009, 0.09, 0.9, 8.5], "600 K": [0.0057, 0.057, 0.57, 5.5], "900 K": [0.0042, 0.042, 0.42, 4.1]}, "c": {"300 K": [0.013, 0.13, 1.2, 12], "600 K": [0.0085, 0.085, 0.85, 8.2], "900 K": [0.0068, 0.068, 0.68, 6.6]}}, "fermi_level_below_the_valence_band_top_eV": {"300 K": [-0.17, -0.11, -0.05, 0.01], "600 K": [-0.42, -0.3, -0.18, -0.06], "900 K": [-0.68, -0.5, -0.32, -0.14]}, "conductivity_mass_in_electron_masses": {"300 K": [2.9, 2.9, 3.0, 3.2], "600 K": [4.4, 4.4, 4.4, 4.6], "900 K": [5.7, 5.7, 5.7, 5.8]}, "seebeck_mass_in_electron_masses": {"300 K": [11, 11, 11, 11], "600 K": [10, 10, 10, 9.9], "900 K": [9.0, 9.0, 9.0, 8.9]}, "highest_power_factor_over_relaxation_time_1e10_W_per_m_K2_s": {"300 K": 41, "600 K": 51, "900 K": 51}, "doping_at_that_power_factor_per_cm3": {"300 K": 1e+21, "600 K": 1e+21, "900 K": 1e+21}, "seebeck_coefficient_at_that_power_factor_microvolt_per_K": {"300 K": 216, "600 K": 288, "900 K": 325}, "gap_of_these_bands_eV": 4.3}, "structure": {"cell": {"a": 7.351, "b": 4.996, "c": 5.11}, "sites": [["Ga", "8d", 0.1138, 0.2473, 0.0286], ["O", "4c", 0, 0.9525, 0.25], ["O", "8d", 0.1538, 0.3925, 0.3971]], "relaxed_in": "r²SCAN", "starting_structure": "a calculated one from the Materials Cloud three-dimensional crystals database, as copied in the data set Massive Atomic Diversity"}, "ground_state": {"method": "r²SCAN", "program": "dft", "energy_above_hull_meV_per_atom": 77, "magnetic_order": "none"}, "notes_on_the_results": {"notes": ["HSE06's levels were calculated at every k-point. A rough fit to them, from r²SCAN's bands, served only to choose the first of those k-points.", "The bands have a gap of 4.30 eV, against a gap of 3.25 eV in r²SCAN with spin–orbit coupling.", "Within 0.3 eV of their top, the valence bands have maxima at a point near k = (0.25, 0, 0.17) (4 valleys), at the zone-boundary point k = (0, 0, 0.5) (one valley, shared by 2 bands, 0.01 eV lower), at the zone-boundary point k = (0.5, 0.5, 0) (one valley, shared by 2 bands, 0.04 eV lower), at a point near k = (0, 0.39, 0.35) (2 valleys, 0.04 eV lower) and further off at other points. Here k is in the reciprocal axes of the conventional cell. Valleys with a barrier of under 15 meV between them count as one. Where two bands cross, the interpolation can make the crossing look like a valley.", "The sums count the calculated bands' states within 1.2 eV of the band edges, with BoltzTraP2's limit on the Fermi function's argument (fd._FD_XMAX) set to 60. For the second set, our script finds the mean squared velocity at each energy in bins of 0.005 meV, on up to eight randomly shifted k-meshes.", "BoltzTraP2 interpolated the bands from 270 k-points that symmetry leaves distinct, and misses further points near the edges by about 4 meV. As a check, the sums were repeated with those further points in the interpolation, with other random shifts. That changes the given tables of Seebeck coefficients and conductivities by 2% or less, with a coefficient's size taken as at least 86 μV/K and at most 500.", "The highest power factor is sought among the dopings of 10¹⁷ to 10²¹ per cm³ that give the coefficient the carriers' own sign, and leave the Fermi level within 0.5 eV of the gap. At 300, 600 and 900 K it is still rising at one of those limits.", "The remaining notes are on the crystal's structure and ground state.", "The crystal lies 77 meV per atom above another structure of this formula, a measured one (COD 2004987) in space group C2/m."]}, "run_times": {"this_property": ["r²SCAN+SOC single point with band energies, 8 runs (20 atoms, 75 k-points): from 14 s (bands at 10 k-points) to 35 s (bands at 67 k-points) on 16 vCPUs, summing to 3.1 min.", "Gaussian-process model of a hybrid's correction to the bands, 3 runs: 2 s each on 4 vCPUs (AMD EPYC), summing to 6 s.", "HSE06+SOC single point with band energies, 10 runs (20 atoms, 24 k-points, light settings): from 85 s (bands at 4 k-points) to 20 min (bands at 60 k-points) on 16 vCPUs, summing to 77 min.", "BoltzTraP2, band interpolation and Boltzmann transport, 2 runs (20 atoms, 15 bands): 32 s (270 irreducible k-points) and 34 s (306 irreducible k-points) on 4 vCPUs (Intel Xeon).", "BoltzTraP2, band interpolation and search for valleys (20 atoms, 15 bands, 270 irreducible k-points): 4 s on 4 vCPUs (Intel Xeon).", "Together these used 21 vCPU-hours."]}}